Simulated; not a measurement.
{"title": "A matched pair for the selective deposition of Ru: Ru(tmm)(CO)₃, with BuPO₃H₂ as the inhibitor, on Pt(111) and on SiO₂", "precursor": "Ru(tmm)(CO)₃ [tricarbonyl(trimethylenemethane)ruthenium]", "inhibitor": "BuPO₃H₂ [butylphosphonic acid]", "co-reactant": "H₂ [hydrogen]", "series": ["Selective deposition: Ru(tmm)(CO)₃ [tricarbonyl(trimethylenemethane)ruthenium], after BuPO₃H₂ [butylphosphonic acid], on two surfaces. The first is each member in turn, and the second is amorphous SiO₂ with 4.1 OH per nm²", "Selective deposition: Ru(tmm)(CO)₃ [tricarbonyl(trimethylenemethane)ruthenium], after each inhibitor, on two surfaces. The first is bare Pt(111), and the second is amorphous SiO₂ with 4.1 OH per nm²"], "method": "Plane-wave PAW DFT, on periodic slabs. Learned potentials quenched any glass and proposed the poses and paths, and r²SCAN+rVV10 refined the lowest, so it gives the structures, bond lengths and charges. The other functionals' energies are single points on those structures, with hybrids only where the slab has a gap. A lower pose or path may exist, and only a few sorts of first reaction were searched. On a layer those were up to three sorts at what is left of the surface, and one attack on the inhibitor.", "known_errors": "Such calculations failed our test of whether they predict a measured selectivity. A kinetic rule, which we fixed beforehand, turned their energies into a call of growth on one surface, on the other, or with no selectivity. It was right for 22 of 50 published cases (44%), where always saying “no selectivity” is right for 25. Of the 25 selective cases it got 6 and had 3 backwards, and it called 9 of the other 25 selective. Where all the functionals agreed it was right for 19 of 38. On 24 further cases it got 11, as does that same guess. This tests the slabs, the energies and that rule together, and says nothing of any one energy's accuracy. The simpler comparisons of rates that are given here weren't tested themselves, and neither they nor the methods' agreement should be read as a forecast of whether or where a film grows. Each surface is one small, ideal patch, which is taken to stay as it is. A rate is that of the most reactive site that was found, however scarce, so a face with few such sites can seem as reactive as one with many. Steps, grain boundaries, dirt, later reactions, the precursor's decomposition in the gas and the growth of nuclei are left out, so a ratio of first steps' rates isn't a film's selectivity. This method's transition states missed our check against measurements: r²SCAN+rVV10 put 18 of 19, mostly of small molecules on silicon and metals, lower against the gas than experiments do, and was off by 0.38 eV on average (76% of their mean size, or 3.7 decades in a rate at 250 °C), and rev-vdW-DF2 by 0.30 eV (59%). A second check judged r²SCAN+rVV10's mean errors by pass marks that we fixed beforehand. Its measurements are mostly of small molecules, and its desorptions mostly of weakly bound ones, near 200 K. The 55 free-energy barriers to desorption from metals were 22% off, mostly too high, which passes, but is no better than guessing one value for all (rev-vdW-DF2 was 30% off, mostly too low, and misses). Without Au and Ag r²SCAN+rVV10's error is 32%, which would miss. The 31 on bare oxides and graphite were 18% off, which passes (rev-vdW-DF2 was 29% off, and misses). The 20 prefactors of desorption were 1.5 decades off, mostly too high, which only just passes, but is no better than guessing one value for all. The 16 free-energy barriers to a first reaction on metals were 26% off, mostly too low, which misses (rev-vdW-DF2 was 26% off, mostly too low, and misses). The 14 free-energy barriers to a layer's decomposition on metals were 51% off, mostly too high, which misses, and is no better than guessing one value for all (rev-vdW-DF2 was 50% off, and misses). The worst was four times too high, in a perfect layer that left its fragments no free site, and 3 more layers gave no value. The 10 chances that a precursor reacts at a collision were 4.2 decades off, too high in 8, which misses, and is no better than guessing one value for all (rev-vdW-DF2 was 4.0 decades off, too high in 8, and misses). About half of those references are our estimates from the dose that saturates a face, whereas the calculation is for its best site. The 12 chances that H₂ or CH₄ reacts at a collision with a metal were 1.6 decades off, too high in 12, which passes (rev-vdW-DF2 was 1.0 decades off, too high in 10, and passes). The 43 full layers' densities were 27% off, which misses. On metals the outcome was right for 42 of 43 molecules that react on heating, and 18 of 27 that leave whole, which misses. Another 5 of its slowest cases hadn't ended. No rate was checked for a precursor of Mo, Ru or Hf, on a native oxide, or for any precursor on a layer. The SiO₂ slab isn't in its lowest form. The values here count from the slab as it was prepared, unless they say otherwise.", "definitions": "Energies are electronic ones, in eV, with no zero-point term. A binding energy, a top and a reaction energy count from the surface and the molecule apart, and are negative where they lie lower. A reaction's top is its highest saddle, or what stands in for one, and its products may lie higher still. Its barrier is that top above the whole molecule's bound state, as it's given. No barrier was searched between that state and the gas or a path's start, so the desorption barrier is taken as the binding's size. A reaction's values are those of the site where its path was followed, and its product may lie lower at another. A table of the fastest reaction's rates takes each method's own fastest at each temperature. But on a layer each reaction's way in from the gas was followed too, and gives the top where it's the harder step. A layer's loss counts from the intact layer, with any co-reactant apart. It's that of one of the better-held molecules, so a weaker one may go sooner, and the last ones later. A method that has no value for it is given r²SCAN+rVV10's in the fates. Those and the uptakes are a freshly dosed layer's, before any co-reactant. A star marks what is bound to the surface, and ·H a molecule or ligand that has taken up a hydrogen.", "rates": {"about": "Rates are by transition-state theory, from each named method's energies on r²SCAN+rVV10's structures, with a value for each temperature. The spread is the range of the methods' logarithms. rev-vdW-DF2 and optB88-vdW are close kin, so their agreement shows little. Gases are ideal, with their translation, rigid rotation, symmetry number and spin. Calculated vibrations are r²SCAN+rVV10's harmonic ones, of the whole molecule and of the surface's light atoms that it engages. A small imaginary one counts as real, and any under 50 cm⁻¹ is raised to that. Estimated vibrations come from a rule of ours, which turns a gas's rigid motions into soft vibrations and is fitted to calculated ones, so their prefactors are only typical ones. On 919 calculated states, most of them outside that fit, it misses the free energy's thermal part by 12% on average (about 13-fold in a rate at 280 °C), and by far more with bulky ligands, so it's shifted to match a like calculated state where there is one. For a bulky precursor that is bonded or reacting on an insulator's layer, that shift instead comes from fits of ours to how tightly its structure is held, made on about 4,000 calculated states. With each face left out in turn, they miss those states' thermal part by 5% on average (about threefold in a rate at 250 °C). They're less sure in the most crowded states, and at a top that is no saddle. On a conductor's layer the same fits are used, and are less sure, since they were made on insulators. They're corrected there by half of their mean miss on the clean face, for that precursor or else for others. Every site is taken to cover 0.2 nm², to match the calculated one, to ignore its neighbours and to trap each molecule that strikes it while it's empty. Desorption follows from that by detailed balance. “At once” marks a constant over kT/h, about 10¹³ s⁻¹, where this theory fails and no spread is given. A reaction's rate is how fast an unreacted site is converted for good, if that were its only reaction. A product can fall back until its by-product leaves, or until a further step uses it up, which is assumed to take a second. Only the time that a site spends unreacted is counted, so a rate can exceed that step's. A layer's group that leaves as a molecule counts as lost only once it's in the gas. An H atom that splits off an arriving molecule on a metal is assumed not to return. The rate includes the wait for a molecule, so it can't exceed the collisions, and methods that all reach that limit may still differ on the barrier. Tunnelling, other conformers and a weakly bound molecule's free gliding are left out, so the spread isn't the whole error. These are single steps on an ideal face, and not rates of growth.", "celsius": [150, 250, 350], "pressures_Pa": {"precursor": 10, "inhibitor": 100, "co-reactant": 100}}, "surfaces": {"Pt(111)": {"is": "bare Pt(111)", "work_function_eV": {"r²SCAN+rVV10": 5.82}}, "SiO₂": {"is": "amorphous SiO₂ with 4.1 OH per nm²", "note": "This is one patch of 1.5 nm² of one glass, whose sites differ from each other and from other patches'. It has strained small rings, and hollows about 5 Å deep.", "its_form_here": "These are the values of another form of the surface, 0.02 eV below the prepared one in r²SCAN+rVV10, to which it relaxed once a molecule was taken off.", "slab's_band_edges_from_the_vacuum_eV": {"r²SCAN+rVV10": {"highest_filled": -7.92, "lowest_empty": -1.73}, "HSE06-D3(BJ)": {"highest_filled": -8.86, "lowest_empty": -1.55}}}}, "precursor_on_the_clean_surfaces": {"Pt(111)": {"cell": "1.07 nm², 64 atoms before the gas, 3×3 k-points and 570 eV", "doubts": ["Some of these results are doubtful; see the notes after them."], "whole_molecule": {"held_by": "4 bonds between its C and the face's Pt and 4 bonds between its Ru and the face's Pt", "shortest_distances_Å": {"its C to the face's Pt": 2.03, "its Ru to the face's Pt": 2.57}, "its_most_stretched_bond": "Ru–C, by 75%", "bader_charge_of_the_bound_molecule_e": 0.16, "binding_energy_eV": {"r²SCAN+rVV10": -3.96, "rev-vdW-DF2": -3.3, "optB88-vdW": -3.35, "spread": "0.66 eV (17%)"}, "vibrations": "calculated", "desorption": {"log10_prefactor_per_second_at_250_C": 19.2, "log10_rate_constant_per_second": {"r²SCAN+rVV10": [-27.4, -18.4, -12.4], "rev-vdW-DF2": [-19.5, -12.0, -7.0], "optB88-vdW": [-20.0, -12.5, -7.4], "spread": [7.9, 6.4, 5.4]}}}, "fastest_reaction_by_r²SCAN+rVV10_at_250_C": {"equation": "Ru(tmm)(CO)₃ → C₇H₅O₃Ru* + H*, by C–H scission", "doubts": ["Some of these results are doubtful; see the notes after them."], "sort": "scission of one of its C–H bonds", "lengths_at_its_top_Å": {"C–H, parting": 1.53}, "bader_charge_of_the_gas's_atoms_at_its_end_e": 0.03, "barrier_eV": {"r²SCAN+rVV10": 0.94, "rev-vdW-DF2": 0.97, "optB88-vdW": 1.14, "spread": "0.20 eV (21%)"}, "top_eV": {"r²SCAN+rVV10": -3.03, "rev-vdW-DF2": -2.33, "optB88-vdW": -2.21, "spread": "0.82 eV (27%)"}, "reaction_energy_eV": {"r²SCAN+rVV10": -3.61, "rev-vdW-DF2": -2.88, "optB88-vdW": -2.78, "spread": "0.83 eV (23%)"}, "vibrations": "calculated and estimated", "log10_prefactor_per_second_at_250_C": 13.4, "notes_on_the_results": {"doubts": ["By r²SCAN+rVV10 at 250 °C its H could return within a second, so its rate holds only if that H is carried off."]}}, "log10_rate_of_the_fastest_reaction_per_site_per_second": {"r²SCAN+rVV10": [3.0, 4.1, 4.1], "rev-vdW-DF2": [2.6, 4.0, 4.1], "optB88-vdW": [0.6, 3.1, 4.0], "spread": [2.4, 1.0, 0.1]}, "other_reactions": [{"equation": "Ru(tmm)(CO)₃ → Ru(tmm)(CO)₂* + CO*", "doubts": ["Some of these results are doubtful; see the notes after them."], "r²SCAN+rVV10": {"reaction_energy_eV": -3.88}, "notes_on_the_results": {"doubts": ["At 250 °C its product mostly falls back.", "Its reaction energy is that of a lower form of the product, to which no way was calculated."]}}], "notes_on_the_results": {"doubts": ["The bound molecule has a bond far longer than in the gas (Ru–C, by 75%), so it's only loosely called whole. Its binding, and the barriers that count from it, are those of a molecule that has already opened or partly come apart.", "The program warned of the electronic state or energy of the bound molecule (unconfirmed nonmagnetic state)."]}}, "SiO₂": {"cell": "1.45 nm², 101 atoms before the gas, 1×1 k-points and 540 eV", "whole_molecule": {"held_by": "1 hydrogen bond between its O and the face's H", "shortest_distances_Å": {"its O to the face's H": 2.04}, "bader_charge_of_the_bound_molecule_e": 0.04, "binding_energy_eV": {"r²SCAN+rVV10": -0.86, "rev-vdW-DF2": -0.73, "optB88-vdW": -1.06, "HSE06-D3(BJ)": -0.93, "ωB97M-V": -0.89, "spread": "0.33 eV (38%)"}, "vibrations": "calculated", "desorption": {"log10_prefactor_per_second_at_250_C": 17.6, "log10_rate_constant_per_second": {"r²SCAN+rVV10": [8.8, 10.5, 11.6], "rev-vdW-DF2": [10.3, 11.7, 12.7], "optB88-vdW": [6.3, 8.5, 9.9], "HSE06-D3(BJ)": [7.9, 9.8, 11.0], "ωB97M-V": [8.4, 10.2, 11.4], "spread": [4.0, 3.2, 2.8]}}}, "fastest_reaction_by_r²SCAN+rVV10_at_250_C": {"equation": "O–H* + Ru(tmm)(CO)₃ → O–Ru(CO)₃(tmm·H)*", "doubts": ["Some of these results are doubtful; see the notes after them."], "sort": "addition of the face's O–H to its tmm ligand and its Ru", "lengths_at_its_top_Å": {"O–H, parting": 1.51, "H–C, forming": 1.3, "Ru–O, forming": 3.41}, "bader_charge_of_the_gas's_atoms_at_its_end_e": 0.73, "barrier_eV": {"r²SCAN+rVV10": 1.03, "rev-vdW-DF2": 0.96, "optB88-vdW": 0.96, "HSE06-D3(BJ)": 1.05, "ωB97M-V": 1.02, "spread": "0.09 eV (9%)"}, "top_eV": {"r²SCAN+rVV10": 0.17, "rev-vdW-DF2": 0.24, "optB88-vdW": -0.1, "HSE06-D3(BJ)": 0.12, "ωB97M-V": 0.13, "spread": "0.34 eV (200%)"}, "reaction_energy_eV": {"r²SCAN+rVV10": -1.23, "rev-vdW-DF2": -1.05, "optB88-vdW": -1.39, "HSE06-D3(BJ)": -1.19, "ωB97M-V": -1.33, "spread": "0.34 eV (28%)"}, "vibrations": "calculated", "log10_prefactor_per_second_at_250_C": 12.0, "notes_on_the_results": {"doubts": ["By r²SCAN+rVV10 at 250 °C its product mostly falls back, so its rate rests on the assumed further step, and would be higher if that is quicker.", "Its reaction energy is that of a lower form of the product, to which no way was calculated."]}}, "log10_rate_of_the_fastest_reaction_per_site_per_second": {"r²SCAN+rVV10": [-3.4, -3.8, -5.5], "rev-vdW-DF2": [-4.3, -5.5, -6.9], "optB88-vdW": [-0.3, -2.2, -4.2], "HSE06-D3(BJ)": [-2.8, -4.1, -5.8], "ωB97M-V": [-3.0, -3.0, -4.6], "spread": [4.0, 3.3, 2.7]}, "other_reactions": [{"equation": "Ru(tmm)(CO)₃ → Ru(tmm)(CO)₂* + CO", "doubts": ["Some of these results are doubtful; see the notes after them."], "r²SCAN+rVV10": {"reaction_energy_with_the_by_product_in_the_gas_eV": 0.93}, "notes_on_the_results": {"doubts": ["Its saddle is very loose, or another motion's."]}}]}}, "inhibitor_on_the_clean_surfaces": {"Pt(111)": {"cell": "1.07 nm², 64 atoms before the gas, 3×3 k-points and 570 eV", "doubts": ["Some of these results are doubtful; see the notes after them."], "whole_molecule": {"held_by": "1 bond between its O and the face's Pt", "shortest_distances_Å": {"its O to the face's Pt": 2.14}, "its_most_stretched_bond": "O–H, by 3%", "bader_charge_of_the_bound_molecule_e": 0.08, "binding_energy_eV": {"r²SCAN+rVV10": -1.63, "rev-vdW-DF2": -1.27, "optB88-vdW": -1.41, "spread": "0.36 eV (22%)"}, "vibrations": "calculated", "desorption": {"log10_prefactor_per_second_at_250_C": 19.1, "log10_rate_constant_per_second": {"r²SCAN+rVV10": [-0.1, 3.6, 6.1], "rev-vdW-DF2": [4.2, 7.1, 9.0], "optB88-vdW": [2.5, 5.7, 7.9], "spread": [4.3, 3.5, 2.9]}}}, "fastest_reaction_by_r²SCAN+rVV10_at_250_C": {"equation": "BuPO₃H₂ → O₂P(OH)Bu* + H*, by O–H scission", "doubts": ["Some of these results are doubtful; see the notes after them."], "sort": "scission of its O–H bond", "lengths_at_its_top_Å": {"O–H, parting": 1.47}, "bader_charge_of_the_gas's_atoms_at_its_end_e": -0.42, "barrier_eV": {"r²SCAN+rVV10": 0.66, "rev-vdW-DF2": 0.68, "optB88-vdW": 0.69, "spread": "0.03 eV (5%)"}, "top_eV": {"r²SCAN+rVV10": -0.97, "rev-vdW-DF2": -0.59, "optB88-vdW": -0.72, "spread": "0.38 eV (39%)"}, "reaction_energy_eV": {"r²SCAN+rVV10": -1.57, "rev-vdW-DF2": -1.06, "optB88-vdW": -1.2, "spread": "0.51 eV (32%)"}, "vibrations": "calculated", "log10_prefactor_per_second_at_250_C": 12.8, "notes_on_the_results": {"doubts": ["By r²SCAN+rVV10 at 250 °C its H could return within a second, so its rate holds only if that H is carried off."]}}, "log10_rate_of_the_fastest_reaction_per_site_per_second": {"r²SCAN+rVV10": [5.3, 5.3, 5.3], "rev-vdW-DF2": [5.2, 5.1, 4.3], "optB88-vdW": [5.2, 5.3, 5.0], "spread": [0.1, 0.2, 1.0]}, "other_reactions": [{"equation": "BuPO₃H₂ → C₄H₁₀O₃P* + H*, by C–H scission", "r²SCAN+rVV10": {"reaction_energy_eV": -1.65}}], "notes_on_the_results": {"doubts": ["The program warned of the electronic state or energy of the bound molecule (unconfirmed nonmagnetic state)."]}}, "SiO₂": {"cell": "1.45 nm², 101 atoms before the gas, 1×1 k-points and 540 eV", "whole_molecule": {"held_by": "2 hydrogen bonds between its O and the face's H and 2 hydrogen bonds between its H and the face's O", "shortest_distances_Å": {"its O to the face's H": 1.61, "its H to the face's O": 1.77}, "bader_charge_of_the_bound_molecule_e": 0.02, "binding_energy_eV": {"r²SCAN+rVV10": -1.62, "rev-vdW-DF2": -1.52, "optB88-vdW": -1.73, "HSE06-D3(BJ)": -1.7, "ωB97M-V": -1.57, "spread": "0.21 eV (13%)"}, "vibrations": "calculated", "desorption": {"log10_prefactor_per_second_at_250_C": 20.7, "log10_rate_constant_per_second": {"r²SCAN+rVV10": [2.3, 5.8, 8.2], "rev-vdW-DF2": [3.5, 6.8, 9.0], "optB88-vdW": [1.0, 4.8, 7.3], "HSE06-D3(BJ)": [1.3, 5.0, 7.5], "ωB97M-V": [2.9, 6.3, 8.6], "spread": [2.5, 2.0, 1.7]}}}, "fastest_reaction_by_r²SCAN+rVV10_at_250_C": {"equation": "OH* + BuPO₃H₂ → O₂P(OH)Bu* + H₂O", "sort": "condensation of its O–H with the face's O–H group", "lengths_at_its_top_Å": {"O–H, parting": 1.57, "Si–O, parting": 2.0, "H–O, forming": 1.0, "Si–O, forming": 1.71}, "barrier_eV": {"r²SCAN+rVV10": 0.97, "rev-vdW-DF2": 1.0, "optB88-vdW": 1.03, "HSE06-D3(BJ)": 1.06, "ωB97M-V": 0.96, "spread": "0.10 eV (10%)"}, "top_eV": {"r²SCAN+rVV10": -0.66, "rev-vdW-DF2": -0.52, "optB88-vdW": -0.7, "HSE06-D3(BJ)": -0.65, "ωB97M-V": -0.61, "spread": "0.18 eV (27%)"}, "reaction_energy_with_the_by_product_in_the_gas_eV": {"r²SCAN+rVV10": -0.85, "rev-vdW-DF2": -0.8, "optB88-vdW": -0.96, "HSE06-D3(BJ)": -0.97, "ωB97M-V": -0.88, "spread": "0.17 eV (20%)"}, "the_same_with_the_product_settled_to_a_lower_form_which_the_rates_do_not_use_eV": {"r²SCAN+rVV10": -1.06, "rev-vdW-DF2": -1.01, "optB88-vdW": -1.19, "HSE06-D3(BJ)": -1.18, "ωB97M-V": -1.04, "spread": "0.18 eV (17%)"}, "desorption_barrier_of_the_by_product_eV": {"r²SCAN+rVV10": 0.46, "rev-vdW-DF2": 0.36, "optB88-vdW": 0.41, "HSE06-D3(BJ)": 0.38, "ωB97M-V": 0.41, "spread": "0.10 eV (22%)"}, "vibrations": "calculated", "log10_prefactor_per_second_at_250_C": 12.1}, "log10_rate_of_the_fastest_reaction_per_site_per_second": {"r²SCAN+rVV10": [0.5, 2.1, 1.3], "rev-vdW-DF2": [0.1, 0.9, 0.2], "optB88-vdW": [-0.2, 2.0, 1.7], "HSE06-D3(BJ)": [-0.6, 1.7, 1.2], "ωB97M-V": [0.6, 1.7, 0.9], "spread": [1.2, 1.2, 1.5]}, "other_reactions": [{"equation": "BuPO₃H₂ → O₂P(OH)Bu* + H*, by O–H scission, opening one of the face's Si–O bonds", "doubts": ["Some of these results are doubtful; see the notes after them."], "r²SCAN+rVV10": {"reaction_energy_eV": -1.45}, "notes_on_the_results": {"doubts": ["At 250 °C its product mostly falls back.", "Its top has no imaginary vibration among the atoms that were moved, so it's very flat, or needs more of the face to move.", "Its reaction energy is that of a lower form of the product, to which no way was calculated."]}}]}}, "inhibitor_layers": {"Pt(111)": {"form": "a layer of PC₄H₁₀O₃ from BuPO₃H₂, held by C–Pt bonds (BuPO₃H₂ → PC₄H₁₀O₃* + ½ H₂)", "molecules_in_the_cell": 8, "molecules_per_nm2": 4.8, "height_Å": 7.8, "bonds_to_the_face": {"C–Pt": {"for_each_molecule": 1.0, "mean_Å": 2.07}}, "share_of_the_face_hidden_from_above": 1.0, "widest_opening_from_above_Å": 0.2, "widest_opening_with_one_missing_Å": 1.4, "energy_of_adding_the_first_eV": {"r²SCAN+rVV10": -1.19, "rev-vdW-DF2": -0.79, "optB88-vdW": -0.89, "spread": "0.40 eV (34%)"}, "loss_by_heat": {"equation": "C₄H₁₀O₃P* → C₄H₉O₃P + H*", "doubts": ["An acid's layer on a metal may also decompose by P–O or C–H scission, which wasn't searched, and so may go far sooner than this."], "note": "In r²SCAN+rVV10 its top is crossed far faster than this, and the rate is set by the escape of what leaves.", "reaction_energy_with_the_by_product_adsorbed_eV": {"r²SCAN+rVV10": 0.5, "rev-vdW-DF2": 0.57, "optB88-vdW": 0.62, "spread": "0.12 eV (24%)"}, "reaction_energy_with_the_by_product_in_the_gas_eV": {"r²SCAN+rVV10": 3.19, "rev-vdW-DF2": 2.91, "optB88-vdW": 3.23, "spread": "0.32 eV (10%)"}, "vibrations": "calculated"}, "loss_by_H₂": {"equation": "C₄H₁₀O₃P* + H₂ → BuPO₃H₂ + H*", "doubts": ["Some of these results are doubtful; see the notes after them."], "note": "In r²SCAN+rVV10 its top is crossed far faster than this, and the rate is set by the escape of what leaves.", "reaction_energy_with_the_by_product_adsorbed_eV": {"rev-vdW-DF2": -0.57, "optB88-vdW": -0.56}, "vibrations": "calculated", "notes_on_the_results": {"doubts": ["Its saddle is very loose, or another motion's.", "This is of H₂'s binding. No bound state of the whole molecule was found."]}}}, "SiO₂": {"form": "a layer of PC₄H₁₀O₃ from BuPO₃H₂, held by O–Si bonds, in place of some of the face's OH (BuPO₃H₂ + OH* → PC₄H₁₀O₃* + H₂O)", "molecules_in_the_cell": 5, "molecules_per_nm2": 3.4, "height_Å": 6.0, "bonds_to_the_face": {"O–Si": {"for_each_molecule": 1.0, "mean_Å": 1.62}}, "hydrogen_bonds": {"the face's O–H to its O": {"for_each_molecule": 0.2, "mean_Å": 1.59}, "its O–H to the face's O": {"for_each_molecule": 0.2, "mean_Å": 1.89}}, "share_of_the_face_hidden_from_above": 0.88, "widest_opening_from_above_Å": 2.2, "widest_opening_with_one_missing_Å": 2.9, "face's_protons_left_in_the_cell": {"O–H": 1}, "energy_of_adding_the_first_eV": {"r²SCAN+rVV10": -1.03, "rev-vdW-DF2": -1.0, "optB88-vdW": -1.17, "HSE06-D3(BJ)": -1.16, "ωB97M-V": -1.01, "spread": "0.17 eV (17%)"}, "loss_by_heat": {"equation": "C₄H₁₀O₃P* + H* → BuPO₃H₂", "doubts": ["Some of these results are doubtful; see the notes after them."], "note": "In r²SCAN+rVV10 its top is crossed far faster than this, and the rate is set by the escape of what leaves.", "reaction_energy_with_the_by_product_in_the_gas_eV": {"r²SCAN+rVV10": 3.76, "rev-vdW-DF2": 3.46, "optB88-vdW": 3.73, "HSE06-D3(BJ)": 3.72, "ωB97M-V": 3.72, "spread": "0.30 eV (8%)"}, "vibrations": "calculated", "notes_on_the_results": {"doubts": ["The layer is crowded, in that its weakest molecule gains 0.4 eV less than a lone one in r²SCAN+rVV10. Any one molecule's loss can relieve that, so a fast loss may only thin the layer.", "At the end of the path of C₄H₁₀O₃P* + H* → BuPO₃H₂, what should leave has given a proton away, and is still bonded to the face's Si. So that state isn't the equation's products, and no energy is given for those on the surface."]}}, "loss_by_H₂": {"equation": "C₄H₁₀O₃P* + H₂ → BuPO₃H₂ + H*", "doubts": ["Some of these results are doubtful; see the notes after them."], "vibrations": "calculated", "notes_on_the_results": {"doubts": ["The layer is crowded, in that its weakest molecule gains 0.4 eV less than a lone one in r²SCAN+rVV10. Any one molecule's loss can relieve that, so a fast loss may only thin the layer."]}}}}, "precursor_on_a_full_layer": {"Pt(111)": {"cell": "1.67 nm², with 244 atoms in the slab and its layer, 2×2 k-points and a cutoff of 570 eV", "whole_molecule": {"held_by": "no bond or hydrogen bond, going by distances", "shortest_distances_Å": {"its C to an inhibitor's O": 3.08}, "height_of_its_Ru_above_the_undisturbed_layer's_highest_heavy_atom_Å": 3.9, "bader_charge_of_the_bound_molecule_e": 0.05, "binding_energy_eV": {"r²SCAN+rVV10": -0.37, "rev-vdW-DF2": -0.3, "optB88-vdW": -0.46, "spread": "0.16 eV (43%)"}, "vibrations": "estimated", "desorption": {"log10_rate_constant_per_second": {"r²SCAN+rVV10": ["at once", "at once", "at once"], "rev-vdW-DF2": ["at once", "at once", "at once"], "optB88-vdW": ["at once", "at once", "at once"]}}}, "log10_rate_of_the_fastest_reaction_per_site_per_second": {"r²SCAN+rVV10": [-15.5, -12.7, -10.8], "rev-vdW-DF2": [-16.7, -13.7, -11.7], "optB88-vdW": [-13.2, -10.9, -9.2], "spread": [3.5, 2.8, 2.5]}}, "SiO₂": {"cell": "1.45 nm², with 181 atoms in the slab and its layer, 1×1 k-points and a cutoff of 540 eV", "whole_molecule": {"held_by": "no bond or hydrogen bond, going by distances", "shortest_distances_Å": {"its H to an inhibitor's O": 2.42}, "height_of_its_Ru_above_the_undisturbed_layer's_highest_heavy_atom_Å": -0.8, "bader_charge_of_the_bound_molecule_e": -0.01, "binding_energy_eV": {"r²SCAN+rVV10": -0.77, "rev-vdW-DF2": -0.65, "optB88-vdW": -0.97, "HSE06-D3(BJ)": -0.75, "ωB97M-V": -0.83, "spread": "0.32 eV (42%)"}, "vibrations": "estimated", "desorption": {"log10_prefactor_per_second_at_250_C": 17.6, "log10_rate_constant_per_second": {"r²SCAN+rVV10": [11.0, 12.3, "at once"], "rev-vdW-DF2": [12.4, "at once", "at once"], "optB88-vdW": [8.6, 10.3, 11.5], "HSE06-D3(BJ)": [11.2, 12.5, "at once"], "ωB97M-V": [10.3, 11.7, 12.6], "spread": [3.8, null, null]}}}, "fastest_reaction_by_r²SCAN+rVV10_at_250_C": {"equation": "[C₄H₁₀O₃P]* + Ru(tmm)(CO)₃ → [C₄H₁₀O₃P]Ru(tmm)(CO)₂* + CO, where the inhibitor's group is in square brackets", "doubts": ["Some of these results are doubtful; see the notes after them."], "sort": "an attack at a lone pair of the inhibitor's O", "lengths_at_its_top_Å": {"Ru–C, parting": 2.68, "Ru–O, forming": 2.78}, "barrier_eV": {"r²SCAN+rVV10": 1.89, "rev-vdW-DF2": 1.95, "optB88-vdW": 1.79, "HSE06-D3(BJ)": 1.96, "ωB97M-V": 1.73, "spread": "0.23 eV (12%)"}, "reaction_energy_with_the_by_product_in_the_gas_eV": {"r²SCAN+rVV10": 0.86, "rev-vdW-DF2": 1.02, "optB88-vdW": 0.65, "HSE06-D3(BJ)": 0.88, "ωB97M-V": 0.49, "spread": "0.53 eV (62%)"}, "desorption_barrier_of_the_by_product_eV": {"r²SCAN+rVV10": 0.28, "rev-vdW-DF2": 0.23, "optB88-vdW": 0.37, "HSE06-D3(BJ)": 0.29, "ωB97M-V": 0.31, "spread": "0.14 eV (50%)"}, "vibrations": "estimated", "log10_prefactor_per_second_at_250_C": 12.7, "notes_on_the_results": {"doubts": ["Its saddle wasn't followed down to the reactants and the products."]}}, "log10_rate_of_the_fastest_reaction_per_site_per_second": {"r²SCAN+rVV10": [-15.5, -12.7, -10.8], "rev-vdW-DF2": [-17.6, -14.4, -12.2], "optB88-vdW": [-11.9, -9.8, -8.4], "HSE06-D3(BJ)": [-16.4, -13.5, -11.5], "ωB97M-V": [-12.8, -10.6, -9.0], "spread": [5.7, 4.6, 3.8]}}}, "precursor_on_a_layer_with_one_molecule_missing": {"Pt(111)": {"cell": "1.67 nm², with 226 atoms in the slab and its layer, 2×2 k-points and a cutoff of 570 eV", "whole_molecule": {"held_by": "no bond or hydrogen bond, going by distances", "shortest_distances_Å": {"its H to an inhibitor's O": 2.38}, "height_of_its_Ru_above_the_undisturbed_layer's_highest_heavy_atom_Å": 2.0, "bader_charge_of_the_bound_molecule_e": 0.0, "binding_energy_eV": {"r²SCAN+rVV10": -0.77, "rev-vdW-DF2": -0.63, "optB88-vdW": -0.91, "spread": "0.28 eV (36%)"}, "vibrations": "estimated", "desorption": {"log10_prefactor_per_second_at_250_C": 17.6, "log10_rate_constant_per_second": {"r²SCAN+rVV10": [9.7, 11.3, 12.3], "rev-vdW-DF2": [11.4, 12.6, "at once"], "optB88-vdW": [8.1, 9.9, 11.1], "spread": [3.3, 2.7, null]}}}, "fastest_reaction_by_r²SCAN+rVV10_at_250_C": {"equation": "Ru(tmm)(CO)₃ → C₇H₅O₃Ru* + H*, by C–H scission", "doubts": ["Some of these results are doubtful; see the notes after them."], "sort": "scission of one of its C–H bonds", "lengths_at_its_top_Å": {"C–H, parting": 1.51}, "barrier_eV": {"r²SCAN+rVV10": 1.2, "rev-vdW-DF2": 1.79, "optB88-vdW": 2.03, "spread": "0.83 eV (69%)"}, "top_eV": {"r²SCAN+rVV10": 0.43, "rev-vdW-DF2": 1.16, "optB88-vdW": 1.12, "spread": "0.73 eV (170%)"}, "reaction_energy_eV": {"r²SCAN+rVV10": -1.6, "rev-vdW-DF2": -0.71, "optB88-vdW": -0.7, "spread": "0.90 eV (56%)"}, "vibrations": "estimated", "log10_prefactor_per_second_at_250_C": 9.4, "notes_on_the_results": {"doubts": ["Its saddle wasn't followed down to the reactants and the products.", "The search met a form of the layer that lies 0.32 eV below the one that it was given, and its energies count from that.", "Other bonds changed too, or an inhibitor was pushed up, and the energies include that."]}}, "log10_rate_of_the_fastest_reaction_per_site_per_second": {"r²SCAN+rVV10": [-8.8, -8.0, -7.4], "rev-vdW-DF2": [-16.5, -13.6, -11.5], "optB88-vdW": [-12.8, -10.5, -9.0], "spread": [7.7, 5.6, 4.1]}, "notes_on_the_results": {"doubts": ["The search met a form of the layer that lies 0.32 eV below the one that it was given, and its energies count from that."]}}, "SiO₂": {"cell": "1.45 nm², with 165 atoms in the slab and its layer, 1×1 k-points and a cutoff of 540 eV", "not_searched": ["The products of loss of its CO to the gas didn't keep their bonds as DFT relaxed them."], "whole_molecule": {"held_by": "no bond or hydrogen bond, going by distances", "shortest_distances_Å": {"its O to an inhibitor's H": 2.55}, "height_of_its_Ru_above_the_undisturbed_layer's_highest_heavy_atom_Å": -2.1, "bader_charge_of_the_bound_molecule_e": 0.0, "binding_energy_eV": {"r²SCAN+rVV10": -0.7, "rev-vdW-DF2": -0.6, "optB88-vdW": -0.95, "HSE06-D3(BJ)": -0.71, "ωB97M-V": -0.81, "spread": "0.35 eV (50%)"}, "vibrations": "estimated", "desorption": {"log10_prefactor_per_second_at_250_C": 17.6, "log10_rate_constant_per_second": {"r²SCAN+rVV10": [10.5, 11.9, 12.8], "rev-vdW-DF2": [11.7, 12.9, "at once"], "optB88-vdW": [7.6, 9.5, 10.8], "HSE06-D3(BJ)": [10.4, 11.8, 12.7], "ωB97M-V": [9.2, 10.8, 11.9], "spread": [4.1, 3.4, null]}}}, "fastest_reaction_by_r²SCAN+rVV10_at_250_C": {"equation": "[C₄H₁₀O₃P]* + Ru(tmm)(CO)₃ → [C₄H₁₀O₃P]Ru(tmm)(CO)₂* + CO, where the inhibitor's group is in square brackets", "doubts": ["Some of these results are doubtful; see the notes after them."], "sort": "an attack at a lone pair of the inhibitor's O", "lengths_at_its_top_Å": {"Ru–C, parting": 2.69, "Ru–O, forming": 2.71}, "barrier_eV": {"r²SCAN+rVV10": 1.74, "rev-vdW-DF2": 1.69, "optB88-vdW": 1.64, "HSE06-D3(BJ)": 1.74, "ωB97M-V": 1.64, "spread": "0.10 eV (6%)"}, "top_eV": {"r²SCAN+rVV10": 1.03, "rev-vdW-DF2": 1.09, "optB88-vdW": 0.69, "HSE06-D3(BJ)": 1.03, "ωB97M-V": 0.83, "spread": "0.40 eV (39%)"}, "reaction_energy_with_the_by_product_in_the_gas_eV": {"r²SCAN+rVV10": 0.84, "rev-vdW-DF2": 0.89, "optB88-vdW": 0.55, "HSE06-D3(BJ)": 0.76, "ωB97M-V": 0.49, "spread": "0.40 eV (48%)"}, "desorption_barrier_of_the_by_product_eV": {"r²SCAN+rVV10": 0.23, "rev-vdW-DF2": 0.21, "optB88-vdW": 0.29, "HSE06-D3(BJ)": 0.24, "ωB97M-V": 0.25, "spread": "0.08 eV (35%)"}, "vibrations": "estimated", "log10_prefactor_per_second_at_250_C": 13.1, "notes_on_the_results": {"doubts": ["Its saddle wasn't followed down to the reactants and the products."]}}, "log10_rate_of_the_fastest_reaction_per_site_per_second": {"r²SCAN+rVV10": [-13.5, -11.1, -9.4], "rev-vdW-DF2": [-14.2, -11.6, -9.8], "optB88-vdW": [-9.5, -7.8, -6.6], "HSE06-D3(BJ)": [-13.5, -11.0, -9.3], "ωB97M-V": [-11.1, -9.1, -7.7], "spread": [4.7, 3.8, 3.2]}, "other_reactions": [{"equation": "O–H* + Ru(tmm)(CO)₃ → O–Ru(CO)₃(tmm·H)*", "r²SCAN+rVV10": {"reaction_energy_eV": 0.03}, "notes_on_the_results": {"doubts": ["At 250 °C its product mostly falls back."]}}]}}, "comparison": {"about": "These are calculated steps on ideal slabs, and no forecast of whether or where a film grows, even where the methods agree. A rule that we built on such steps called 22 of 50 published cases of selective deposition rightly (44%), where always saying “no selectivity” gets 25. What follows comes from the same states as the rates above. The precursor's uptake is how often an empty site gains it for at least a second. Where the bound molecule stays that long, every collision is assumed to count, less any that a calculated saddle before that state turns back. Otherwise it's the collisions times the chance of its likeliest reaction that leaves its central atom there. It has a range where a product can fall back or carry that atom off, or where the whole molecule, if it ignored its neighbours, would fill most sites but leaves within a second, as the further step that uses that state up takes a second or no time. Where r²SCAN+rVV10 has a by-product leave within that second, its calculated exit is the further step, and gives no range. By our own criterion the inhibitor stays where a lone molecule takes the layer's form within 100 s at 100 Pa, and then can't return to the gas within a second. A form that loses an H to a metal, or an acidic one to a bare metallic nitride's N or a metal's adsorbed O (whose hop to the metal is assumed), stays instead unless it's over 0.2 eV uphill in free energy, with that H adsorbed or gone as H₂ at 0.1 Pa, and always where we lack the H's energy. The layer is then taken to be complete, unless heat removes one of its molecules, or takes one over the top of a scission on a metal (other than a β hydrogen's), within a second, which may only thin it, and the precursor then has no rate. Nor has it where a form that wouldn't last crosses such a top, or loses one of two fragments other than H, sooner than it returns to the gas. Otherwise, where no form stays the surface is taken to be clean, though a few molecules may still break there, and where only another form does, whose layer wasn't calculated, the precursor has no rate. A layer is full by our own cut-off on what a further molecule gains, and a missing molecule's site is as it was before the inhibitor came. Further bonds, cross-links and reactions of a molecule's leftover ligands are left out, and only a few sorts of loss were searched. A form that has given off a by-product is assumed not to return, though on a hydroxylated oxide it might, by taking a neighbouring OH's proton.", "the_inhibitor's_fate": {"Pt(111)": {"note": "These leave out a possible way of decomposing, which wasn't searched.", "r²SCAN+rVV10": ["stays", "stays", "stays"], "rev-vdW-DF2": ["stays", "stays", "has no known fate (its layer's energies and a lone molecule's disagree)"], "optB88-vdW": ["stays", "stays", "stays"]}, "SiO₂": {"r²SCAN+rVV10": ["stays", "stays", "stays"], "rev-vdW-DF2": ["stays", "stays", "stays"], "optB88-vdW": ["stays", "stays", "stays"], "HSE06-D3(BJ)": ["stays", "stays", "stays"], "ωB97M-V": ["stays", "stays", "stays"]}}, "log10_of_the_precursor's_uptake_on_Pt(111)_over_that_on_SiO₂": {"without the inhibitor": {"r²SCAN+rVV10": [7.6, 8.0, "7.0 to 9.6"], "rev-vdW-DF2": [8.5, "7.9 to 9.6", "7.5 to 11.0"], "optB88-vdW": [4.5, "4.7 to 6.4", "4.8 to 8.3"], "spread": [4.0, 3.3, 2.7]}}, "at_250_C": {"without the inhibitor": "By r²SCAN+rVV10, on Pt(111) the precursor binds by 4.0 eV and stays, and is assumed to be taken up at every collision, which is an upper limit, as any barrier on its way in is left out. On Pt(111) its bound state already has a bond far longer than in the gas, and so is partly reacted. On SiO₂ the precursor is taken up by reacting (O–H* + Ru(tmm)(CO)₃ → O–Ru(CO)₃(tmm·H)*), at about 10^-4 s⁻¹. Its calculated uptake is at least tenfold faster on Pt(111) by all 3 methods."}}, "run_times": {"about": "Measured hours of all the calculations that this pair draws on, most of which other records share. A card is a GPU.", "programs": ["dft", "dft", "PET-MAD-S 1.6.0", "dft-python", "simple-dftd3 1.7"], "r²SCAN+rVV10": {"core_hours": 4310.37}, "rev-vdW-DF2": {"core_hours": 707.12}, "optB88-vdW": {"core_hours": 647.91}, "HSE06-D3(BJ)": {"core_hours": 3.78, "card_hours": 0.29}, "ωB97M-V": {"core_hours": 8.09, "card_hours": 0.62}, "searches, and other runs": {"core_hours": 1746.41, "card_hours": 0.34}}}